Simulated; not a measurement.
{"what": "Modifying a surface, as before an etch: O replaced by 2 Cl, on bare rutile GeO₂(110)", "coverage": "3 exchanges in the cell, which is 2.8 per nm², or 1/2 for each (1×1) cell of the unreconstructed face", "series": "The coverage changes, through 1, 2, 3, 4 and 6 in the cell.", "method": "Plane-wave PAW DFT in our DFT code, with a smooth cutoff centred on 570 eV, a Γ-centred 2×2 mesh, a dipole correction, and Gaussian smearing of 0.02 eV, extrapolated to zero. Slabs and gases were relaxed in r²SCAN+rVV10. RPBE, rev-vdW-DF2 and HSE06 are single points on the r²SCAN+rVV10 structures and lattice, and of those only rev-vdW-DF2 has dispersion. The cell keeps the untreated lattice, so a modified layer can be strained. Energies have no zero-point, thermal or spin–orbit terms, and none is a barrier. Each slab's energy had a search for lower electronic states, spin-polarised ones included (a lighter one in HSE06). Each gas is the lowest of a few shapes, in each functional's own lowest spin, which needn't be the measured ground state.", "starting_surface": "Ge₄₈O₉₆, over 107.1 Å². The slab was cut from the bulk crystal, with 4 trilayers, of which the lowest 2 are held. Its back is bare and relaxed. Binding on this face changes with the number of layers. On the bare slab, split water is bound about 0.1 eV (7%) more weakly than with five or six.", "search": "Basin hopping with short anneals, on the learned potentials PET-MAD-XS and PET-MAD-S (1.6), which have no spin, tried 8,292 structures, with the added atoms on the surface, in its bonds and beneath it. The lowest structures at a lower coverage (repeated at other sites) and with other added elements were also tried here, first on a learned potential. The surface's own atoms could move, but none was added or lost beyond the exchange, which fixes only the net composition. A structure didn't count if a molecule had come off, if two like added atoms had bonded, if one lay among the held atoms, or if it stood over 6 Å above the starting top. DFT calculated 16 of them and relaxed 4, with PET-MAD-S choosing the optimiser's steps. The lowest in this cell needn't be the real surface's form, nor one that it can reach.", "known_errors": "This surface's values haven't been checked against measurements. On elemental metals, r²SCAN+rVV10 overbound 14 measured adatoms by a mean 12% of their bonds (0.41 eV), and RPBE erred by 5%. Against nine measured enthalpies of reactions among main-group gases, the bare electronic energies were off by a mean 2% (0.16 eV) in r²SCAN+rVV10, 8% in RPBE, 5% in rev-vdW-DF2 and 2% in HSE06. Against four of tungsten's fluorides, which also lack spin–orbit coupling, r²SCAN+rVV10 overbound by a mean 7% (0.9 eV). Removal energies haven't been checked against measurements, and aren't etch rates. They can jump by several eV between coverages, with how well the hole heals. Of about 1,600 whose remaining atoms another calculation also reached, a fifth were over 10% lower with the rest in its lowest known form. RPBE's removal energies can be far below the others'. In one test each on Si, TiN and HfO₂, relaxing the slabs in RPBE at its own volume raised them by 1, 5 and 19% (up to 0.65 eV), which closed under a fifth of that difference. A second search, twice as hard and from another seed, ended over 0.05 eV a cell above or below the first in 3 of 78 plain overlayers, and in 33 of 76 rebuilt layers. Those 33 differed by a median 3% of the mean reaction energy (0.04 eV), and four by over 10%. On the same structures and one k-point, VASP differed from our DFT code by a mean 0.7% in both 173 reaction energies (0.01 eV) and 100 removal energies (0.03 eV).", "lowest_structure_in_r²SCAN+rVV10": "The added atoms lie on the surface, and break none of its back bonds.", "reaction_energies_eV (negative is downhill)": [{"reaction": "O(surface) + 2 HCl(g) → 2 Cl(surface) + H₂O(g)", "mean_from_the_starting_surface": {"r²SCAN+rVV10": -1.13, "RPBE": -0.24, "rev-vdW-DF2": -0.95, "HSE06": -0.77}, "methods_on_its_sign": "they agree", "mean_from_2_to_3_in_the_cell": {"r²SCAN+rVV10": -0.88, "RPBE": 0.12, "rev-vdW-DF2": -0.7, "HSE06": -0.5}}, {"reaction": "O(surface) + Cl₂(g) → 2 Cl(surface) + 1/2 O₂(g)", "mean_from_the_starting_surface": {"r²SCAN+rVV10": -0.56, "RPBE": 0.31, "rev-vdW-DF2": -0.25, "HSE06": -0.11}, "methods_on_its_sign": "they disagree, though the two with dispersion agree"}], "taking_off_an_atom": {"about": "The energy to take one atom of the surface into the gas, alone or with ligands from within 5 Å. PET-MAD-S ranked up to 12 unlike atoms that have enough within that reach, mostly with only their own and the nearest others, and DFT relaxed what the easiest of those left behind. That had no further search, so each value is an upper bound on its reaction's energy in this cell. A lone atom was taken from a modified site. Bonds and moves are net changes, since a like atom can drop into the hole. Only these products were tried.", "from_this_surface": [{"leaves_as": "GeCl₄(g)", "its_unpaired_electrons_in_r²SCAN+rVV10": 0, "energy_eV": {"r²SCAN+rVV10": 3.04, "RPBE": -0.54, "rev-vdW-DF2": 2.19, "HSE06": 1.46}, "methods_on_the_sign": "they disagree, though the two with dispersion agree", "bonds_cut": {"Ge–O": 5, "Ge–Cl": 5}, "net_bonds_gained_by_the_rest": {"Ge–O": 1}, "its_ligands": "It had 1 of its 4 ligands, and took 3 from other atoms.", "atoms_tried": 3, "largest_move_of_the_rest_Å": 2.76}]}, "the_modified_layer": {"about": "All in r²SCAN+rVV10, as means over each group. For the surface's own atoms, two numbers are the values before and after the modification. Bonds are judged by distance. A back bond joins two of the starting surface's atoms, other than H and terminal groups, and counts as broken once it's 25% longer or another atom has gone into it. ICOHP (more negative for a stronger covalent bond, and not a bond energy) and the bond order ICOBI come from our DFT code's own, still provisional projection, and compare only between bonds of the same elements. Bader's charges are left out where their basins are in doubt. Löwdin's depend on the projection, and show only trends.", "added_atoms": [{"atoms": "3 Cl, bonded to 2 Ge", "height_over_those_Å": 1.76, "Bader_charge_e": -0.5, "Löwdin_charge_e": -0.07, "Cl–Ge": {"length_Å": 2.312, "ICOHP_eV": -4.39, "ICOBI": 0.52}}, {"atoms": "3 Cl, bonded to 1 Ge", "height_over_those_Å": 2.18, "Bader_charge_e": -0.56, "Löwdin_charge_e": -0.28, "Cl–Ge": {"length_Å": 2.182, "ICOHP_eV": -6.46, "ICOBI": 0.79}}], "lowest_and_highest_added_atom_over_the_starting_top_Å": [0.56, 1.07], "mean_distance_to_the_nearest_like_added_atom_Å": {"Cl": 3.32}, "the_surface's_atoms": [{"atoms": "9 Ge, bonded to 1 Cl of the added atoms", "rise_Å": 0.03, "Bader_charge_e": [2.54, 2.49], "change_of_Löwdin_charge_e": -0.12, "back_bonds_an_atom": {"before": 5.7, "kept": 5.0, "lost_in_the_exchange": 0.7}, "kept_back_bonds": {"to": "O", "length_Å": [1.907, 1.901], "ICOHP_eV": [-5.55, -5.55], "ICOBI": [0.529, 0.521]}}], "broken_back_bonds_in_the_cell": 0}, "levels_eV": {"about": "The edges are the highest filled and lowest empty levels on the mesh, from the vacuum over the top face. The whole slab's are often states of its untreated back, so the upper half's take only levels with a third or more of their weight above about the starting slab's middle, and can jump by 1 eV or more as a level crosses that share. They are a thin slab's, which may be surface states, and aren't the bulk's ionisation energy or electron affinity.", "edges": {"r²SCAN+rVV10": {"before": {"whole_slab": [-8.27, -5.98], "upper_half": [-8.28, -5.98]}, "after": {"whole_slab": [-8.02, -5.89], "upper_half": [-8.02, -5.24]}}, "HSE06": {"before": {"whole_slab": [-9.12, -5.65], "upper_half": [-9.13, -5.65]}, "after": {"whole_slab": [-8.71, -5.54], "upper_half": [-8.71, -4.88]}}}, "rise_of_the_vacuum_level_over_the_held_atoms'_potential": {"r²SCAN+rVV10": 0.03, "RPBE": 0.1, "rev-vdW-DF2": 0.0, "HSE06": 0.02}}, "other_structures": {"others_that_r²SCAN+rVV10_relaxed_to_within_0.01_to_0.2_eV_a_cell": 0, "some_with_other_sites_or_bonds (which needn't be the next lowest)": [{"r²SCAN+rVV10_energy_above_this_one_eV_a_cell": 1.56, "added_atoms": "4 Cl bonded to 1 Ge; 2 Cl bonded to 2 Ge. Broken bonds of the surface's own: 3."}]}, "structure": {"about": "Relaxed in r²SCAN+rVV10, in Cartesian Å, and without its 102 deepest atoms.", "cell": [[10.619, 0.0, 0.0], [3.333, 10.083, 0.0], [0.0, 0.0, 31.0]], "added": ["Cl 11.04 4.31 15.00", "Cl 6.39 0.95 15.00", "Cl 5.07 7.67 15.00", "Cl 2.35 1.65 14.48", "Cl 7.00 5.01 14.48", "Cl 11.65 8.37 14.48"], "others": ["O 3.35 10.06 13.86", "O 4.67 3.34 13.86", "O 9.32 6.70 13.86", "Ge 11.10 4.23 12.82", "Ge 6.45 0.87 12.82", "Ge 5.13 7.59 12.82", "Ge 3.53 2.57 12.73", "Ge 8.18 5.93 12.73", "Ge 12.83 9.29 12.73", "Ge 1.10 0.81 12.73", "Ge 5.75 4.17 12.73", "Ge 10.40 7.53 12.73", "O 10.62 2.39 12.71", "O 2.37 4.11 12.71", "O 9.30 9.12 12.71", "O 8.34 0.75 12.71", "O 4.65 5.76 12.71", "O 7.03 7.47 12.71", "O 9.21 4.31 12.64", "O 11.62 6.05 12.64", "O 4.56 0.95 12.64", "O 6.97 2.69 12.64", "O 3.24 7.67 12.64", "O 5.65 9.41 12.64", "Ge 8.79 2.52 12.41", "Ge 2.83 5.88 12.41", "Ge 7.48 9.24 12.41", "O 6.94 5.09 11.58", "O 2.29 1.72 11.58", "O 11.59 8.45 11.58", "O 10.60 0.02 11.42", "O 4.64 3.38 11.42", "O 9.29 6.74 11.42", "O 5.15 7.57 10.72", "O 6.47 0.84 10.72", "O 11.12 4.20 10.72", "O 8.81 2.50 10.64", "O 2.84 5.86 10.64", "O 7.49 9.22 10.64"]}, "run_times": ["r²SCAN+rVV10 relaxation of the starting surface in our DFT code, with other functionals' single points (144 atoms): 1,311 s on 16 vCPUs (Intel Xeon).", "r²SCAN+rVV10 relaxations of a gas in our DFT code, with other functionals' single points, 5 runs (2 to 5 atoms): 81 to 800 s each on 8 vCPUs (AMD EPYC).", "relaxations with the treatment undone, on the learned potential PET-MAD-S (1.6): 168 s on 16 vCPUs (AMD EPYC 9755).", "HSE06 single points in our DFT code, from r²SCAN+rVV10's states, 2 runs (144 to 147 atoms): 51 to 71 s each on one H100.", "basin hopping on the learned potentials PET-MAD-XS and PET-MAD-S (1.6), 2 runs (147 atoms): 2,313 to 3,409 s each on 16 vCPUs (AMD EPYC, Intel Xeon).", "r²SCAN+rVV10 relaxations of a coverage's candidates in our DFT code, with other functionals' single points (147 atoms): 2,662 s on 16 vCPUs (Intel Xeon).", "relaxations with a learned potential, and not DFT, 2 runs (147 atoms): 1 s each on one shared H100.", "r²SCAN+rVV10 relaxations of the surfaces that products leave behind, in our DFT code, with other functionals' single points (142 atoms): 1,052 s on 16 vCPUs (AMD EPYC 9755)."]}